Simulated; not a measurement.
{"formula": "LaPt4P6", "space_group": "C2/c", "property": "electric field gradients and quadrupole couplings", "method": {"name": "r²SCAN", "program": "dft", "known_error": "In our tests on 74 crystals, 83 quadrupole couplings of various elements lay typically 10% from the measured ones, and within 25% four times in five, though small ones can be far off."}, "notes": ["The gradients are for atoms at rest. Vzz is the tensor's principal value of largest size. A coupling is the size of eQVzz/h, for the isotope's tabulated quadrupole moment Q (Stone, IAEA, INDC(NDS)-0833, 2021). A site's number counts its element's sites in the structure's order.", "Spin–orbit coupling is left out, which can move the gradients at and beside Pt. In our tests it moved some heavy elements' by next to nothing, and Bi's in Bi₂Se₃ by over half."], "caution": "Some of these results are doubtful; see the notes after them.", "values": {"sites": {"La": {"Vzz_1e21_V_per_m2": -5.64, "asymmetry": 0.06, "Vzz_axis": "at 35° to its shortest bond (to Pt)", "isotope": "139La", "quadrupole_coupling_size_MHz": 28.1, "highest_NQR_line_MHz": 6.01}, "Pt1": {"Vzz_1e21_V_per_m2": null}, "Pt2": {"Vzz_1e21_V_per_m2": null}, "Pt3": {"Vzz_1e21_V_per_m2": null}, "P1": {"Vzz_1e21_V_per_m2": 3.13, "asymmetry": 0.38}, "P2": {"Vzz_1e21_V_per_m2": 3.3, "asymmetry": 0.33}, "P3": {"Vzz_1e21_V_per_m2": 3.14, "asymmetry": 0.19}}}, "structure": {"cell": {"a": 8.277, "b": 8.062, "c": 11.523, "beta": 90.56}, "sites": [["La", "4e", 0, 0.0845, 0.25], ["Pt", "4a", 0, 0, 0], ["Pt", "4b", 0, 0.5, 0], ["Pt", "8f", 0.2206, 0.2159, 0.7502], ["P", "8f", 0.108, 0.4853, 0.6944], ["P", "8f", 0.1369, 0.2469, 0.9493], ["P", "8f", 0.2503, 0.3646, 0.4484]], "relaxed_in": "r²SCAN", "starting_structure": "a guess, made by putting other elements into another crystal's structure, and relaxing or resizing it with learned potentials"}, "ground_state": {"method": "r²SCAN", "program": "dft", "energy_above_hull_meV_per_atom": 44, "magnetic_order": "none"}, "notes_on_the_results": {"notes": ["In 10²¹ V/m², Vzz comes out as +41.5 (asymmetry 0.28) at Pt1, −6.48 (asymmetry 0.44) at Pt2 and +50.4 (asymmetry 0.18) at Pt3. That isn't given as a value, since it's what is left of large parts that cancel, on which our codes have disagreed.", "At P1, P2 and P3, a coarser mesh of k-points may change the gradient by up to a quarter, or by 0.04 × 10²¹ V/m² where it is small.", "The remaining notes are on the crystal's structure and ground state.", "The ground state's Fermi level lies about 0.8 eV above a gap of about 0.4 eV, with 2 electrons between them for every 22 atoms."]}, "run_times": {"this_property": ["r²SCAN single point with electric field gradients, 2 runs (22 atoms): 20 s (216 k-points) and 38 s (486 k-points) on 16 vCPUs (AMD EPYC)."]}}